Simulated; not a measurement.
{"formula": "Bi3AsTe2", "space_group": "C2/c", "property": "orbital make-up of the electronic states", "method": {"name": "r²SCAN+rVV10, with Löwdin's projections of the states", "program": "our DFT code", "known_error": "In our tests on 61 crystals, our DFT code and VASP agreed within 0.05 eV on a centre and 1 point on a share nine times in ten, but another choice of orbitals often changes a share by 10 to 60% of itself, and typically moves a centre by 0.1 eV, or by 0.3 for an early metal's d and 0.7 for a metal's p."}, "notes": ["Our DFT code projects the states on free atoms' orbitals, made orthogonal by Löwdin's method, and our own script averages over energy, so counts and shares are approximate.", "A shell's centre is the mean energy of the middle 80% of its filled states, over all its element's atoms, and its marks are the means around their 10% and 90% points. Its count includes its share of the bonds, so a formally empty shell has one too.", "Energies are from the Fermi level, and states are counted down to −17 eV. A shell may have gaps between its marks, so its centre is a mean and needn't be a level. Weight in a distant band can pull a mark far out, and the centre too.", "Densities of states are of both spins, and are converged to about 5%, except beside narrow peaks and in dips. Those at the Fermi level are averaged over about 0.1 eV, so beside a steep edge they take in its tail.", "The rest of the states lies in shells that aren't named, such as most elements' outer s, or in no orbital, as between the atoms.", "These states are calculated without spin–orbit coupling, which would split Bi 6p and Te 5p."], "values": {"filled_shells": {"Bi 6s": {"electrons_per_atom": 1.9, "centre_eV": -11.19, "lower_mark_eV": -13.3, "upper_mark_eV": -5.8}, "Bi 6p": {"electrons_per_atom": 2.8, "centre_eV": -3.44, "lower_mark_eV": -8.8, "upper_mark_eV": -0.5}, "As 4s": {"electrons_per_atom": 1.8, "centre_eV": -10.75, "lower_mark_eV": -13.2, "upper_mark_eV": -5.5}, "As 4p": {"electrons_per_atom": 3.5, "centre_eV": -3.09, "lower_mark_eV": -7.5, "upper_mark_eV": -1.4}, "Te 5s": {"electrons_per_atom": 1.9, "centre_eV": -11.63, "lower_mark_eV": -13.3, "upper_mark_eV": -7.7}, "Te 5p": {"electrons_per_atom": 4.3, "centre_eV": -3.26, "lower_mark_eV": -6.3, "upper_mark_eV": -1.5}}, "states_at_the_fermi_level_per_eV_per_atom": 0.47, "mean_states_per_eV_per_atom_in_ranges_from_the_fermi_level": {"−1.5 to 0 eV": 0.35, "−0.3 to 0 eV": 0.48, "0 to 0.3 eV": 0.54, "0 to 1.5 eV": 0.56}, "shares_at_the_fermi_level_percent": {"Bi 6p": 74, "Te 5p": 12, "As 4p": 4, "Te 5s": 3, "As 4s": 3, "Bi 6s": 1, "the rest": 3}, "states_at_the_fermi_level_per_eV_per_atom_of_its_element": {"Bi 6s": 0.01, "Bi 6p": 0.7, "As 4s": 0.081, "As 4p": 0.1, "Te 5s": 0.047, "Te 5p": 0.17}}, "structure": {"cell": {"a": 8.386, "b": 12.779, "c": 7.219, "beta": 107.07}, "sites": [["Bi", "4c", 0.25, 0.25, 0], ["Bi", "8f", 0.2215, 0.0714, 0.4939], ["As", "4e", 0, 0.915, 0.25], ["Te", "4e", 0, 0.2476, 0.25], ["Te", "4e", 0, 0.5852, 0.25]], "relaxed_in": "r²SCAN+rVV10", "starting_structure": "a calculated one from the Alexandria database"}, "ground_state": {"method": "r²SCAN+rVV10", "program": "our DFT code", "energy_above_hull_meV_per_atom": 121, "magnetic_order": "none"}, "notes_on_the_results": {"notes": ["Within 1.5 eV of the Fermi level the density of states, per eV and atom and averaged over about 0.1 eV, is highest (0.65) at +0.40 eV. Within 1.5 eV of the Fermi level it is lowest (0.21) at −0.80 eV.", "The remaining notes are on the crystal's structure and ground state.", "Spin–orbit coupling takes the ground state's density of states at the Fermi level from 0.47 to 0.37 per eV per atom."]}, "run_times": {"this_property": ["Our DFT code, r²SCAN+rVV10 single point with density of states (12 atoms, 180 k-points, 10×10×10 k-mesh for the density of states): 63 s on 16 vCPUs (AMD EPYC)."]}}